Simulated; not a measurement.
{"formula": "BaIrF6", "space_group": "R-3", "property": "orbital make-up of the electronic states", "method": {"name": "r²SCAN, with Löwdin's projections of the states", "program": "our DFT code", "known_error": "In our tests on 61 crystals, our DFT code and VASP agreed within 0.05 eV on a centre and 1 point on a share nine times in ten, but another choice of orbitals often changes a share by 10 to 60% of itself, and typically moves a centre by 0.1 eV, or by 0.3 for an early metal's d and 0.7 for a metal's p."}, "notes": ["Our DFT code projects the states on free atoms' orbitals, made orthogonal by Löwdin's method, and our own script averages over energy, so counts and shares are approximate.", "A shell's centre is the mean energy of the middle 80% of its filled states, over all its element's atoms, and its marks are the means around their 10% and 90% points. Its count includes its share of the bonds, so a formally empty shell has one too.", "What a shell has below the lowest energy that is counted, as in the 2s bands of N, O and F, is left out, so its count can be short.", "Energies are from the valence-band top, and states are counted down to −12 eV, or −17 for Ba 5p. A shell may have gaps between its marks, so its centre is a mean and needn't be a level. Weight in a distant band can pull a mark far out, and the centre too.", "The shares of the highest filled and the lowest empty state are means over any states that are degenerate with them. Those within 0.3 eV can differ, since a flatter band nearby can outweigh that state.", "The rest of the states lies in shells that aren't named, such as most elements' outer s, or in no orbital, as between the atoms. Most metals' empty p shells aren't projected on, so their neighbours' counts and shares take in part of that weight.", "The empty d shell of Ba is projected on for the shares, and not for the counts.", "The d shell of Ba is wide enough to take in part of the neighbours' states, so its weight in the filled states can be too high.", "These states are calculated without spin–orbit coupling, which would split Ba 5p and Ir 5d.", "The remaining notes are on the crystal's structure and ground state.", "With spin–orbit coupling a gap in r²SCAN is usually too narrow, so it needn't be nearer the real one than the gap without.", "The magnetic orders were compared without spin–orbit coupling, which is strong on Ir, and can change which is lowest.", "r²SCAN can choose the wrong magnetic order, or give one to a crystal that really has none."], "caution": "The crystal's structure or ground state is in some doubt; see the notes after the results.", "values": {"filled_shells": {"Ba 5p": {"electrons_per_atom": 6.0, "centre_eV": -11.08, "lower_mark_eV": -11.2, "upper_mark_eV": -9.9}, "Ir 5d": {"electrons_per_atom": 6.4, "centre_eV": -3.22, "lower_mark_eV": -7.0, "upper_mark_eV": -0.1}, "F 2p": {"electrons_per_atom": 5.6, "centre_eV": -4.47, "lower_mark_eV": -6.6, "upper_mark_eV": -2.8}}, "shares_within_0.3_eV_of_the_valence_band_top_percent": {"Ir 5d": 67, "F 2p": 31, "Ba 5d": 1, "the rest": 1}, "shares_within_0.3_eV_of_the_conduction_band_bottom_percent": {"Ir 5d": 72, "F 2p": 26, "Ba 5d": 1, "the rest": 1}, "shares_of_the_highest_filled_state_percent": {"Ir 5d": 65, "F 2p": 34, "the rest": 1}, "shares_of_the_lowest_empty_state_percent": {"Ir 5d": 72, "F 2p": 26, "Ba 5d": 1}, "other_spins_edge_below_the_valence_band_top_eV": 0.26, "other_spins_edge_above_the_conduction_band_bottom_eV": 2.55, "top_and_bottom_have_opposite_spins": false}, "structure": {"cell": {"a": 7.387, "c": 7.267}, "sites": [["Ba", "3a", 0, 0, 0], ["Ir", "3b", 0, 0, 0.5], ["F", "18f", 0.068, 0.2318, 0.6664]], "relaxed_in": "r²SCAN", "starting_structure": "a measured one from the Crystallography Open Database"}, "ground_state": {"method": "r²SCAN", "program": "our DFT code", "energy_above_hull_meV_per_atom": 0, "magnetic_order": "ferromagnetic", "kind_of_order_is_decided_in_this_method": false}, "notes_on_the_results": {"notes": ["The highest energy at which Ba 5p holds most of the states is −10.88 eV, and the next band begins 3.40 eV above that.", "The remaining notes are on the crystal's structure and ground state.", "Learned potentials relaxed some other structures of this formula and put them higher, and DFT didn't calculate them, so one may still be lower.", "The magnetic order is undecided, since the lowest states are too close to rank with confidence.", "A distortion to a lower symmetry strains the crystal by up to 2.4% and shifts atoms by up to 0.02 Å, which is averaged out in the structure that is given.", "Without a U, the gap in r²SCAN of a compound with moments on an open d shell can be several times too narrow."]}, "run_times": {"this_property": ["Our DFT code, r²SCAN single point with density of states, 2 runs (8 atoms, 6×6×6 k-mesh, 12×12×12 k-mesh for the density of states, spin-polarised): 37 to 60 s each on 16 vCPUs.", "Of these, the runs added for the analysis of the shells used 9.9 vCPU-minutes.", "Of these, the runs added for the analysis of the band edges used 16 vCPU-minutes."]}}